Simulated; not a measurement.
{"property": "migration barrier of a dopant or an impurity", "host": "ZrSiO4", "host_structure": "zircon-type", "guest": "S", "defect": "interstitial S", "charge": -2, "unpaired_electrons": 0, "choice_of_charge": "A rough first look in r²SCAN tried the charges +2, 0 and −2. This one was taken as the lowest of those over part of the gap. It needn't be the stable one at a given Fermi level.", "definition": "The highest point of the lowest path that was found on which the guest can travel without end in at least one direction, counted from the defect's lowest form (a form is a relaxed local minimum), at a fixed charge and spin. As for diffusion in equilibrium, the path needn't pass through that form, though a guest that starts there has to get out of it first. The guest may take a host atom's site while that atom stays beside it (within 3.3 Å for the lowest form, unless the path has a lower one, and about 4.7 Å on the way, or 0.3 Å more in the larger cell). It leaves out the energy to form the defect, and any trapping at others.", "method": "Plane-wave PAW DFT in our DFT code, on the host's r²SCAN lattice, with the supercell fixed and all atoms free. Forms were relaxed from many starts and joined by climbing-image elastic bands, in r²SCAN at 420 eV, in 96 sites with one mean-value k-point. The search then went on from its low forms and hops in 324 sites with the Γ point. In all it took 109 relaxations and 84 bands in r²SCAN. r²SCAN's barrier is from single points on the deciding structures, at 520 eV with one mean-value k-point. HSE06's adds to each of those the change from r²SCAN to HSE06 in the 96-site cell, where both relaxed the forms and the bands. HSE06 had no search of its own. The barrier has no spin polarisation. Single points at 420 eV, with the searches' k-points, then tested the lowest form and the highest saddle against r²SCAN's triplet and, if that lay under 2.5 eV above, against a start with opposite spins. Warnings about magnetism can come from those. A charged cell has a uniform background, and no correction, which would nearly cancel in a barrier. There is no zero-point, thermal, spin–orbit or added dispersion term.", "known_errors": "Against measured barriers of interstitials, r²SCAN missed 13 in covalent semiconductors, mostly silicon, by 0.11 eV on average (at worst 0.75 too low); 5 of H, Li and He in TiO₂, SnO₂ and In₂O₃ by 0.42 eV on average (at worst 1.15 too low); and 10 loosely measured ones, most in nitrides, by 0.43 eV on average (at worst 1.15 too low). HSE06 did about as well. None was of a halogen or in HfO₂, ZrO₂ or Al₂O₃, and a measured barrier can include trapping or be along a harder direction. The search can miss a lower form or path. A second one, with other random starts and twice the effort, moved 3 of 97 barriers by over 0.1 eV. VASP, on the same structures, came within 0.02 eV of 18 r²SCAN barriers of closed-shell defects in hosts with a gap, on average, and 0.11 at worst.", "doubts": ["Some of these results are doubtful; see the notes after them."], "migration_barrier_eV": {"r2SCAN": 0.31, "HSE06": 0.36}, "r2SCAN_barrier_is_for_travel": "along [0 0 1]", "directions": {"about": "These are r²SCAN's as relaxed, and those by extent count from form A. Directions and planes are in the conventional cell, and stand for their equivalents, which together may span more dimensions than one path does. All but the lowest had a lighter search, and so are upper bounds.", "r2SCAN_barriers_by_extent_of_travel_eV": {"along [0 0 1]": 0.31, "in all three dimensions": 0.44}, "if_it_never_rests_on_a_host_site": {"r2SCAN_barrier_eV": 0.28, "from_a_form_whose_r2SCAN_energy_is_eV": 0.03, "which_is": "S between the sites, with a displaced O atom 2.5 Å from it. Nearest to the guest are 1 Si at 2.07 Å, 1 Zr at 2.43 Å and 1 O at 2.53 Å."}}, "path": {"about": "Structures and energies here are r²SCAN's as relaxed, before the final single points, and energies count from form A. A letter stands for all of a form's copies by symmetry, and a hop may be taken either way. Up to five of the lowest forms are listed, with those on the path. Other atoms than those named may lie well off their sites.", "forms": {"A": {"r2SCAN_energy_eV": 0.0, "is": "S 0.4 Å from a site of O, with a displaced O atom 2.7 Å from it. Nearest to the guest are 1 Si at 2.06 Å and 2 Zr at 2.38 to 2.51 Å."}, "B": {"r2SCAN_energy_eV": 0.03, "is": "S between the sites, with a displaced O atom 2.5 Å from it. Nearest to the guest are 1 Si at 2.07 Å, 1 Zr at 2.43 Å and 1 O at 2.53 Å."}, "C": {"r2SCAN_energy_eV": 0.1, "is": "S between the sites. Nearest to the guest are 1 Si at 2.10 Å, 4 O at 2.46 to 2.53 Å and 1 Zr at 2.59 Å."}, "D": {"r2SCAN_energy_eV": 5.57, "is": "S between the sites. Nearest to the guest are 2 O at 1.83 to 1.84 Å and 2 Zr at 2.27 Å."}}, "hops": [{"hop": 1, "between": ["C", "B"], "largest_moves": "S by 1.0 Å and O by 0.8 Å", "r2SCAN_energies_along_it_eV": [0.1, 0.12, 0.3, 0.11, 0.03]}, {"hop": 2, "between": ["C", "C"], "largest_moves": "S by 1.6 Å", "r2SCAN_energies_along_it_eV": [0.1, 0.19, 0.31, 0.28, 0.14, 0.1], "is_the_highest": true}], "a_sequence_of_hops_that_repeats": [1, 2, 1], "at_the_highest_saddle": "Nearest to the guest are 2 Si at 2.30 Å, 6 O at 2.46 to 2.66 Å and 2 Zr at 2.52 to 2.53 Å.", "r2SCAN_top_of_the_lowest_path_found_that_passes_through_A_as_relaxed_eV": 0.44}, "r2SCAN_as_relaxed_by_sites_in_the_supercell_eV": {"96": 0.23, "324": 0.31, "96, for the larger cell's form and saddle": 0.24}, "structures": {"about": "The cells are the host's r²SCAN ones. The atoms are those within 4.5 Å of the guest, in Å from it, as r²SCAN relaxed them. The saddle needn't lie beside the lowest form.", "space_group": "I4_1/amd (141)", "conventional_cell_ang": [[6.624, 0.0, 0.0], [0.0, 6.624, 0.0], [0.0, 0.0, 5.988]], "supercell_ang": [[-9.935, 9.935, 8.982], [9.935, -9.935, 8.982], [9.935, 9.935, -8.982]], "lowest_form": ["S 0.00 0.00 0.00", "Si 1.75 0.55 0.93", "Zr -2.25 0.42 -0.65", "Zr 1.26 0.50 -2.11", "O 1.48 -0.76 2.14", "O -0.88 0.37 -2.55", "O 2.06 1.76 -0.30", "O -2.27 -0.86 1.39", "O 1.35 -1.75 -1.73", "O 2.88 -0.34 0.16", "O -2.17 -1.71 -1.01", "O 0.07 -2.91 0.49", "O -2.16 1.61 1.33", "O 1.56 1.63 2.15", "Si -2.08 0.39 2.40", "Si 1.30 -2.91 -0.58", "O 0.79 2.56 -1.94", "O -2.07 2.50 -1.05", "O -0.82 0.40 3.44", "O 0.11 3.54 0.53", "Zr -2.04 -2.90 0.92", "Si 1.36 3.37 -0.56", "O 2.50 -2.98 0.51", "Zr 1.30 -2.82 2.42", "O -0.82 -2.88 2.83", "Si -2.06 -2.92 -2.07", "Zr 1.32 0.39 3.91", "Si -2.08 0.40 -3.60", "O 3.37 0.43 -2.46", "O -3.33 0.41 -2.56", "O -4.25 0.40 -0.17", "Zr -1.98 3.68 0.91", "O 1.28 -0.83 -4.02", "O -0.83 -2.90 -3.14"], "highest_saddle": ["S 0.00 0.00 0.00", "Si -1.43 1.65 -0.72", "Si -1.43 -1.65 0.72", "O -0.43 2.39 0.42", "O -0.43 -2.39 -0.42", "Zr 1.77 1.65 0.74", "Zr 1.77 -1.65 -0.74", "O 2.23 -0.44 1.26", "O 2.23 0.44 -1.26", "O -1.73 -0.51 1.95", "O -1.73 0.51 -1.95", "O -2.71 1.59 0.33", "O -2.72 -1.59 -0.33", "O 0.58 1.61 2.67", "O 0.58 -1.61 -2.67", "Zr -1.52 1.70 2.23", "Zr -1.52 -1.70 -2.23", "Si 1.90 1.65 -2.26", "Si 1.90 -1.65 2.26", "O 1.80 2.87 -1.19", "O 1.80 -2.87 1.19", "O 0.63 -1.59 3.29", "O 0.63 1.59 -3.29", "O -1.50 2.87 -1.86", "O -1.50 -2.87 1.86", "O 3.93 1.72 0.36", "O 3.93 -1.72 -0.36", "Zr -1.52 1.64 -3.72", "Zr -1.52 -1.64 3.72", "O 1.83 3.77 1.17", "O 1.83 -3.77 -1.17", "O 3.02 1.72 2.69", "O 3.02 -1.72 -2.69", "Si 1.80 1.66 3.74", "Si 1.80 -1.66 -3.74", "O -1.50 0.44 4.19", "O -1.50 -0.44 -4.19"]}, "notes_on_the_results": {"doubts": ["In r²SCAN a form with the displaced host atom further from the guest, or the host further rearranged, lies up to 0.7 eV below the lowest compact form. It isn't the zero here, so the barrier may be too low by that much, or the defect may break up before it travels."]}, "warnings_in_any_run_including_those_set_aside": {"cutoff_below_recommended": "The cutoff of 420 eV is below the recommended 500 eV.", "changed_orbitals": "An atom's p, d or f electrons moved to other orbitals or atoms between two SCF runs.", "barrier_in_doubt": "The path is highest at an end point, so it has no barrier, to the accuracy of force_tolerance.", "neb_end_point": "The first end point is at least 0.005 eV higher than another geometry on the same side of the energy maximum, so the barrier from this end point is underestimated."}, "run_times": ["a first look at one charge, with several r²SCAN relaxations side by side, in our DFT code (97 atoms): 297 s on 16 vCPUs (AMD EPYC).", "a stretch of the search, which is many r²SCAN relaxations and elastic bands, in our DFT code, 3 runs (97 to 325 atoms): 587 to 6,086 s each on 16 vCPUs (AMD EPYC).", "r²SCAN single point, in our DFT code, 2 runs (97 atoms): 16 to 22 s each on 16 vCPUs (AMD EPYC).", "r²SCAN single point, at the higher cutoff and on the finer mesh, in our DFT code, 6 runs (325 atoms): 87 to 136 s each on 16 vCPUs (AMD EPYC).", "relaxations in r²SCAN and then in HSE06, in our DFT code, 3 runs (97 atoms): 89 to 118 s each on 16 vCPUs (AMD EPYC).", "elastic bands in r²SCAN and then in HSE06, with their ends' relaxations, in our DFT code, 3 runs (97 atoms): 283 to 403 s each on 16 vCPUs (AMD EPYC).", "HSE06 single point, in our DFT code (97 atoms): 63 s on 16 vCPUs (AMD EPYC).", "r²SCAN single points that test a closed shell against spin-polarised states, in our DFT code, 3 runs (97 to 325 atoms): 56 to 287 s each on 16 vCPUs (AMD EPYC)."]}